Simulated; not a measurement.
{"formula": "Nb2O5", "space_group": "C2", "property": "orbital make-up of the electronic states", "method": {"name": "r²SCAN, with Löwdin's projections of the states", "program": "our DFT code", "known_error": "In our tests on 61 crystals, our DFT code and VASP agreed within 0.05 eV on a centre and 1 point on a share nine times in ten, but another choice of orbitals often changes a share by 10 to 60% of itself, and typically moves a centre by 0.1 eV, or by 0.3 for an early metal's d and 0.7 for a metal's p."}, "notes": ["Our DFT code projects the states on free atoms' orbitals, made orthogonal by Löwdin's method, and our own script averages over energy, so counts and shares are approximate.", "A shell's centre is the mean energy of the middle 80% of its filled states, over all its element's atoms, and its marks are the means around their 10% and 90% points. Its count includes its share of the bonds, so a formally empty shell has one too.", "What a shell has below the lowest energy that is counted, as in the 2s bands of N, O and F, is left out, so its count can be short.", "Energies are from the valence-band top, and states are counted down to −12 eV. A shell may have gaps between its marks, so its centre is a mean and needn't be a level. Weight in a distant band can pull a mark far out, and the centre too.", "The shares of the highest filled and the lowest empty state are means over any states that are degenerate with them. Those within 0.3 eV can differ, since a flatter band nearby can outweigh that state.", "The rest of the states lies in shells that aren't named, such as most elements' outer s, or in no orbital, as between the atoms. Most metals' empty p shells aren't projected on, so their neighbours' counts and shares take in part of that weight.", "The remaining notes are on the crystal's structure and ground state.", "The gap in r²SCAN is typically 20 to 30% too narrow, by our tests."], "caution": "The crystal's structure or ground state is in some doubt; see the notes after the results.", "values": {"filled_shells": {"Nb 4d": {"electrons_per_atom": 2.5, "centre_eV": -4.14, "lower_mark_eV": -5.9, "upper_mark_eV": -1.7}, "O 2p": {"electrons_per_atom": 4.8, "centre_eV": -2.96, "lower_mark_eV": -5.5, "upper_mark_eV": -0.8}}, "shares_within_0.3_eV_of_the_valence_band_top_percent": {"O 2p": 96, "Nb 4d": 2, "the rest": 2}, "shares_within_0.3_eV_of_the_conduction_band_bottom_percent": {"Nb 4d": 78, "O 2p": 13, "the rest": 9}, "shares_of_the_highest_filled_state_percent": {"O 2p": 97, "Nb 4d": 1, "the rest": 2}, "shares_of_the_lowest_empty_state_percent": {"Nb 4d": 82, "O 2p": 11, "the rest": 7}}, "structure": {"cell": {"a": 6.09, "b": 5.152, "c": 5.763, "beta": 118.44}, "sites": [["Nb", "4c", 0.1907, 0, 0.7944], ["O", "2a", 0, 0.242, 0], ["O", "4c", 0.0766, 0.6739, 0.853], ["O", "4c", 0.1758, 0.0225, 0.4634]], "relaxed_in": "r²SCAN", "starting_structure": "a calculated one from the Materials Project"}, "ground_state": {"method": "r²SCAN", "program": "our DFT code", "energy_above_hull_meV_per_atom": 354, "magnetic_order": "none"}, "notes_on_the_results": {"notes": ["The remaining notes are on the crystal's structure and ground state.", "The crystal lies 354 meV per atom above another structure of this formula, a measured one (COD 1528678) in space group C2/c."]}, "run_times": {"this_property": ["Our DFT code, r²SCAN single point with density of states (7 atoms, 7×7×7 k-mesh, 15×15×15 k-mesh for the density of states): 19 s on 16 vCPUs (AMD EPYC)."]}}